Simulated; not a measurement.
{"formula": "MgAl2GeN4", "space_group": "I-42m", "property": "second-order optical susceptibility", "method": {"name": "r²SCAN perturbation theory to third order, for the electrons at low frequency with the ions held", "program": "The DFT code, with our own scripts for the figures over directions", "known_error": "In our tests on 17 crystals with gaps over 1.5 eV in r²SCAN, a main entry was typically 15% from the one measured with infrared light and at worst 3 times it, in NaNO₂, and small entries were far rougher."}, "notes": ["The response has local fields but no excitons, and keeps r²SCAN's own gap, which is about 3.9 eV on its k-mesh, though a mesh can miss the band edges.", "d is half of χ⁽²⁾, in Voigt's notation with x, y and z along a, b and c. Symmetry, and Kleinman's at low frequency, gives the entries that aren't listed, and all change sign in the inverted crystal.", "A powder's d is Kurtz and Perry's root mean square over orientations, which ignores phase matching. The largest d is a size, without its sign.", "Miller's ratio is the powder's d over the cube of the mean linear susceptibility.", "A direction in square brackets is a lattice vector's.", "The remaining notes are on the crystal's structure and ground state.", "The gap in r²SCAN is typically 20 to 30% too narrow, by our tests."], "structure": {"cell": {"a": 4.501, "c": 8.716}, "sites": [["Mg", "2a", 0, 0, 0], ["Al", "4d", 0, 0.5, 0.25], ["Ge", "2b", 0, 0, 0.5], ["N", "8i", 0.2318, 0.2318, 0.3687]], "relaxed_in": "r²SCAN", "starting_structure": "a calculated one from the Alexandria database"}, "values": {"powder_d_pm_per_V": 1.42, "largest_d_with_pump_and_harmonic_polarised_alike_pm_per_V": 1.94, "light_polarised_for_that_d": "along [221]", "d_pm_per_V": {"d14": -1.68}, "refractive_indices_for_light_polarised": {"across c": 2.102, "along c": 2.151}, "miller_ratio_pm_per_V": 0.033}, "ground_state": {"method": "r²SCAN", "program": "dft", "energy_above_hull_meV_per_atom": 38, "magnetic_order": "none"}, "run_times": {"this_property": ["r²SCAN DFPT Raman tensors and χ⁽²⁾ with their ground state (8 atoms, 4×4×4 k-mesh, 6×6×6 k-mesh for the density and further k-points of its own for the field's response): 20 s on 16 vCPUs (AMD EPYC)."]}}